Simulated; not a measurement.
{"formula": "Rb3La2ErSe6", "space_group": "C2/m", "property": "band gap", "method": {"name": "HSE06, without phonons or spin–orbit coupling", "program": "our DFT code", "known_error": "In our tests on six semiconductors with 4f electrons in the core, HSE06's gap was narrower than the measured one, mostly an edge of absorption, by 0.35 eV on average and by up to 0.6."}, "notes": ["Real 4f levels can lie within the gap, and absorb light below it.", "Coordinates of k are in the reciprocal axes of the conventional cell.", "The remaining notes are on the crystal's structure and ground state.", "Er is calculated as trivalent, with its 4f electrons held in the core, so their moment and levels are left out. Its PAW file is pslibrary's, regenerated with an added f projector that was set by agreement with VASP."], "values": {"band_gap_eV": 2.91, "gap_type": "indirect", "valence_top_at": "Γ", "conduction_bottom_at": "zone-boundary point k = (0, 1, 0)", "least_direct_gap_eV": 3.22, "least_direct_gap_at": "zone-boundary point k = (0.5, 0.5, −0.5)"}, "structure": {"cell": {"a": 7.526, "b": 13.035, "c": 8.278, "beta": 107.67}, "sites": [["Rb", "2a", 0, 0, 0], ["Rb", "4g", 0, 0.3307, 0], ["La", "4h", 0, 0.1664, 0.5], ["Er", "2d", 0, 0.5, 0.5], ["Se", "4i", 0.2487, 0, 0.7021], ["Se", "8j", 0.2265, 0.3405, 0.7012]], "relaxed_in": "r²SCAN+rVV10", "starting_structure": "a calculated one from the Alexandria database"}, "ground_state": {"method": "r²SCAN+rVV10", "program": "our DFT code", "energy_above_hull_meV_per_atom": 9, "band_gap_eV": 2.48, "magnetic_order_without_4f_moments": "none"}, "run_times": {"this_property": ["Our DFT code, HSE06 single point with band energies (12 atoms, 3×3×3 k-mesh, bands at 5 k-points): 4.2 min on 16 vCPUs (Intel Xeon)."]}}